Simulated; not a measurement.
{"formula": "Rb2PtCl6", "space_group": "Fm-3m", "property": "point defect", "of": {"defect": "Nd on Pt's site"}, "method": {"name": "HSE06 supercell at one k-point, with the atoms held where r²SCAN+rVV10 left them after a search in PBEsol, and corrected for its size, with the 4f electrons of Nd held in the core, as many as Nd³⁺ has", "program": "VASP 6.6.1, with our DFT code for the band gap and the permittivities, and pydefect 0.10.1 for the correction", "known_error": "This sort of defect wasn't checked systematically, but donors' levels deeper than 0.1 eV were 0.3 eV from measured ones on average, and anion vacancies' 0.5 eV; any level at which the 4f shell of Nd gains or loses an electron is missing, and so is any charge that needs one; it binds localised holes less deeply than our study in r²SCAN, by up to 2 eV in the widest gaps."}, "notes": ["Charges from +1 to −1 were calculated, in a supercell of 54 atoms whose images lie 12.0 Å apart. There, at one mean-value k-point, away from Γ, VASP relaxed ten defect structures with PBEsol, and then, with r²SCAN+rVV10, the best at each charge that the defect held. A relaxation stops, often at its first step in the second functional, once it is predicted to gain under 4 meV more in the first or 8 meV in the second, and that gain is counted. One that runs out of steps may have up to 50 meV left. The size correction (after Kumagai and Oba) uses a static permittivity of 5.4.", "The 4f electrons of Nd are held in the core, so any band edge, level or trapping that they would bring is left out.", "This Nd has no valence electron left to give once the defect's charge is −1, so at +1 the further holes are on the host's atoms. Only the nearest neighbours are listed, so longer bonds may be left out.", "The remaining notes are on the crystal's structure and ground state.", "In our tests on compounds of Rh, Ir, Pd, Pt or Au with oxygen or a halogen, the gap in r²SCAN+rVV10 was typically 30 to 50% narrower than HSE06's, which may itself be too wide.", "With spin–orbit coupling a gap in r²SCAN+rVV10 is usually too narrow, so it needn't be nearer the real one than the gap without."], "caution": "Some of these results are doubtful; see the notes after them.", "values": {"host_band_gap_eV": 3.15, "stable_charges": [1, 0, -1], "transition_levels": [{"charges": "+1/0", "above_valence_band_eV": 0.65, "below_conduction_band_eV": 2.51}, {"charges": "0/-1", "above_valence_band_eV": 0.71, "below_conduction_band_eV": 2.44}]}, "structure": {"cell": {"a": 9.824}, "sites": [["Rb", "8c", 0.25, 0.25, 0.25], ["Pt", "4a", 0, 0, 0], ["Cl", "24e", 0.2374, 0, 0]], "relaxed_in": "r²SCAN+rVV10", "starting_structure": "a measured one from the Crystallography Open Database"}, "ground_state": {"method": "r²SCAN+rVV10", "program": "our DFT code", "energy_above_hull_meV_per_atom": 0, "magnetic_order": "none"}, "notes_on_the_results": {"notes": ["VASP then ran HSE06 on three of the defect's structures and on the perfect cell, with the atoms held. Those are the states that were stable in r²SCAN or might become so, and the hybrid hasn't tested any other charge. The valence-band top is the perfect cell's highest level, moved by r²SCAN's step from its k-point to the true top, and the gap of 3.2 eV is HSE06's by our DFT code. These values leave out spin–orbit coupling, which narrows the ground state's gap by 0.14 eV.", "As the Fermi level rises through the gap, the defect's charge goes from +1 to 0, then −1. (+1/0) lies 0.65 eV above the valence-band top and 2.51 eV below the conduction-band bottom. (0/−1) lies 0.71 eV above the valence-band top and 2.44 eV below the conduction-band bottom.", "Counting from the valence-band top, the study from r²SCAN+rVV10's energies, in the same gap, has (+1/0) unsettled at 0.03 eV; (0/−1) at 1.10 eV. That study's energy at a charge of 0 isn't plain r²SCAN's, whose self-interaction tends to spread a carrier. The trapped hole's energy is taken from its orbital, as calculated in the same structure without that carrier.", "At a charge of −1, it has 6 Cl at 2.70 Å, where Pt had 6 Cl at 2.33 Å. At a charge of 0, with one unpaired electron and 92% of the atoms' spin on two Cl, it has 6 Cl at 2.61 to 2.77 Å, where Pt had 6 Cl at 2.33 Å, and lies 0.3 Å off the site. At a charge of +1, it has 6 Cl at 2.57 to 3.01 Å, where Pt had 6 Cl at 2.33 Å, and one Cl atom has moved 2.4 Å off its site, and two Cl have formed a bond of 2.12 Å.", "At a charge of +1, HSE06 leaves a force of 0.8 eV/Å, net of any in the perfect cell, on an atom, so that state might gain up to some tenths of an eV by relaxing. With self-interaction taken out, the study in r²SCAN traps a hole 1.10 eV from the valence-band top, at a charge of 0. Methods can differ by half an eV or more on such a carrier, even on one structure.", "The charge 0 is stable by only 0.03 eV, which is within this method's error, so it may not be stable at all. In the study in r²SCAN, the last hole at a charge of +1 is bound hardly more deeply, if at all, than one that traps itself in the perfect crystal, which gains perhaps 0.18 eV with its self-interaction avoided. So it may belong or pass to the host, and that charge may not be stable. In such a compound of Pt, HSE06's gap may be too wide as well as too narrow, and the levels' depths err with it."]}, "run_times": {"this_property": ["Our DFT code, r²SCAN single point, 2 runs (9 atoms): 5 s (4×4×4 k-mesh) and 9 s (6×6×6 k-mesh) on 4 vCPUs (AMD EPYC).", "Our DFT code, r²SCAN single point with band energies, 2 runs (9 atoms, 4×4×4 k-mesh): 6 s (bands at 3 k-points) and 9 s (bands at 20 k-points) on 4 vCPUs (AMD EPYC).", "Our DFT code, HSE06 single point (9 atoms, 4×4×4 k-mesh): 18 s on 16 vCPUs (AMD EPYC).", "Our DFT code, r²SCAN single point with band energies (9 atoms, 5×5×5 k-mesh, bands at 4 k-points): 9 s on 4 vCPUs (AMD EPYC).", "Our DFT code, r²SCAN DFPT Γ-point phonons, permittivity and Born charges with their ground state (9 atoms, 4×4×4 k-mesh, further k-points of its own for the field's response): 18 s on 16 vCPUs (AMD EPYC).", "pydefect, finite-size charge corrections, 17 runs: 2 to 4 s each on 4 vCPUs, summing to 41 s.", "Its runs, timed or not, include those on the perfect crystal, and the semilocal search for the defect's structures."]}}